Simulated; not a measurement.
{"property": "XPS core-level shifts at a defect", "host": "β-Si₃N₄", "formula": "Si3N4", "space_group": "P6_3/m", "defect": "Hf on a site of Si next to P on a site of Si", "symbol": "Hf_Si–P_Si(+1)", "charge": 1, "series": ["Core-level shifts of Hf in β-Si₃N₄", "Core-level shifts of P in β-Si₃N₄", "Core-level shifts of the host's atoms around a guest on a site of Si next to P on a site of Si in β-Si₃N₄"], "method": "Every value is calculated by DFT, and not measured, in the plane-wave PAW program VASP 6.6.1. The cell has 168 sites, on a lattice from r²SCAN in our DFT code, with one mean-value k-point, a cutoff of 410 eV and the PAW files Hf_sv_GW, N, P_GW and Si_GW. The start is the lowest state of this charge in an earlier search of many sites, shapes and spins, in r²SCAN and HSE06. Its relaxation is in the meta-GGA r²SCAN, as a closed shell. That state's bonds, charges and core levels are used to choose at most three atoms, within 5.5 Å of the defect. On that structure, r²SCAN, the screened hybrid HSE06 and the GGA PBEsol give each one's binding energy as the difference of two total energies (ΔSCF), without and with a whole core hole. Its electron leaves the cell, the valence electrons relax, and the atoms and the other core electrons are held. The hole has no spin, and there is no spin–orbit coupling. Such an energy holds a constant of the PAW file, so only its shift is given, from a reference in the same supercell. Our own code aligns each cell with the perfect one by its far atoms' core levels, and takes out the potential of a charged defect's images, as Kumagai and Oba's point charges (Phys. Rev. B 89, 195205) in the crystal's calculated static permittivity. Bader charges are from critic2, with the smooth valence density summed in the whole density's basins, so they can differ from all-electron ones. The warm-ups start from neutral atoms' density, which in a charged cell draws a harmless warning from VASP's mixer (BRMIX).", "definitions": "A positive shift is to a higher binding energy. It's that between two peaks of one sample, with one Fermi level, in the limit of few defects. A defect that moves the Fermi level also moves all the peaks together, which isn't counted. A charged defect's own potential is counted, with no screening by free carriers or by a nearby defect of the other sign. The initial-state part is from the Kohn–Sham core level in the ground state, and the screening part is the rest, which is negative where the electrons screen the hole better than at the reference. The final state is the one that an SCF with a closed shell reached, and there are no satellites, widths or intensities. Few atoms lie beside a dilute defect, so a shift doesn't show that its peak could be seen. A small v is a vacancy.", "lab_check": "This method missed its lab check, whose mark was a mean miss of 25%. On 36 shifts of a host's atom with one or two known bonds changed, r²SCAN's mean miss was 0.63 eV, or 56% of the measured shifts' mean size (59% in HSE06 and 52% in PBEsol). Of the 34 that were measured at 0.3 eV or more, it gave 33 the right sign and 1 almost no shift, but it gave the smaller shift of Si–H in silicon the wrong sign. All are lines of O, C, Si, Ge or As, so no metal's line was checked, and none was measured at a lone defect in a bulk crystal. They are of the same bond at a surface, at an interface or in a film, where its strain, screening and charge differ. Our shift was too large in 13 of the 14 where our defect was charged (mostly O–H), and too small in 15 of the 22 where it was neutral. On 6 shifts between two forms of a guest, mostly in heavily doped or implanted samples, r²SCAN's mean miss was 2.55 eV (89%), with every sign right. Most of that miss is from two shifts in SiO₂ between forms of opposite charge, which it made about 2.5 times too large.", "known_error": "In our tests in r²SCAN, a cell about twice as large moved 35 shifts at 16 charged defects by a mean 0.02 eV (1.5% of their mean size) and at most 0.08, and 12 shifts at 6 neutral ones by a mean 0.04 eV (6%) and at most 0.15, at a deep defect in silicon. A cutoff of 600 eV with harder PAW files for the light elements moved 20 shifts by a mean 0.01 eV (0.7%). Like atoms' core levels in the perfect cells differ by up to 0.04 eV, and mostly by under 0.01, so a shift of under 0.1 eV means little. Searching 61 defects again, with three times the random moves, found a lower state at 7 of their 183 stable charges (4%).", "notes": ["In our tests on a few gas molecules, this PAW file for Hf, with its frozen core, made Hf 4f shifts from the HfO₂ molecule's line about 0.3 eV (19%) larger than all-electron ΔSCF's in PySCF.", "In our tests on a few gas molecules, the frozen core of this PAW file for P made P 2p shifts about 8% larger than all-electron ΔSCF's in PySCF."], "lines": [{"line": "Hf 4f", "atom": "Hf1", "which": "the defect's own Hf", "neighbours_in_r²SCAN": "5 N at 1.98 to 2.78 Å", "Bader_charge_in_r²SCAN_e": 2.32, "against": "the line of Hf_Si(0) in the same crystal", "shift_eV": {"r²SCAN": 0.66, "HSE06": 0.67, "PBEsol": 0.64}, "agreement_between_methods": "The three methods agree on the sign. They span 0.03 eV, or 5% of their mean size.", "parts_in_r²SCAN_eV": {"initial_state": 0.68, "screening": -0.02}, "alignment_and_images_included_in_r²SCAN_eV": 0.41, "reference_sites_in_r²SCAN": [{"neighbours": "5 N at 1.98 to 2.85 Å", "Bader_charge_e": 2.3}]}, {"line": "P 2p", "atom": "P2", "which": "the defect's own P", "neighbours_in_r²SCAN": "4 N at 1.60 to 1.66 Å", "Bader_charge_in_r²SCAN_e": 3.49, "against": "the line of P_Si(+1) in the same crystal", "shift_eV": {"r²SCAN": -0.24, "HSE06": -0.24, "PBEsol": -0.23}, "agreement_between_methods": "The three methods agree on the sign. They span 0.01 eV, or 4% of their mean size.", "parts_in_r²SCAN_eV": {"initial_state": -0.26, "screening": 0.02}, "alignment_and_images_included_in_r²SCAN_eV": 0.06, "reference_sites_in_r²SCAN": [{"neighbours": "4 N at 1.65 to 1.66 Å", "Bader_charge_e": 3.45}]}, {"line": "N 1s", "atom": "N3", "which": "the N whose bonds the defect changes most, or one of several such, which is on or near a site of its own, 1.6 Å from the nearest part of the defect", "neighbours_in_r²SCAN": "1 P at 1.60 Å, 1 Si at 1.73 Å and 1 Hf at 2.04 Å", "Bader_charge_in_r²SCAN_e": -2.1, "against": "the line of N on the same kind of site in the perfect crystal", "shift_eV": {"r²SCAN": 0.69, "HSE06": 0.71, "PBEsol": 0.67}, "shift_from_the_mean_line_of_all_its_sites_eV": {"r²SCAN": 0.38, "HSE06": 0.4, "PBEsol": 0.38}, "agreement_between_methods": "The three methods agree on the sign. They span 0.04 eV, or 6% of their mean size.", "parts_in_r²SCAN_eV": {"initial_state": 0.82, "screening": -0.13}, "alignment_and_images_included_in_r²SCAN_eV": 0.49, "reference_sites_in_r²SCAN": [{"share": 0.75, "neighbours": "3 Si at 1.73 to 1.74 Å", "Bader_charge_e": -2.31, "shift_from_the_mean_eV": 0.1}, {"is_this_atom's": true, "share": 0.25, "neighbours": "3 Si at 1.73 Å", "Bader_charge_e": -2.31, "shift_from_the_mean_eV": -0.3}]}], "structure_in_r²SCAN": {"shape": "One Hf lies on a 4-fold site of Si, with 5 N at 1.98 to 2.78 Å. One P lies on a 4-fold site of Si, with 4 N at 1.60 to 1.66 Å. Those two atoms are 3.18 Å apart.", "largest_force_eV_per_Å": 0.04, "triplet_above_the_closed_shell_at_this_structure_and_k_point_eV": 4.4, "nearest_and_most_shifted_atoms": {"columns": "atom, x, y and z (Å from the defect's middle), Bader charge (e), and initial-state shift (eV; Hf 4f, N 1s, P 2p and Si 2p) from its own site in the perfect crystal, or for one of the defect's own atoms from its reference", "rows": ["Hf1 -0.571 1.486 -0.002 +2.32 +0.68", "P2 0.571 -1.486 0.002 +3.49 -0.26", "N3 0.900 0.080 -0.003 -2.10 +0.82", "N4 2.050 -2.212 0.006 -2.26 +1.20", "N5 -0.264 -1.897 1.378 -2.24 +1.46", "N6 -0.265 -1.897 -1.374 -2.24 +1.45", "N7 -0.711 2.483 -1.704 -2.11 -0.22", "N8 -0.711 2.484 1.700 -2.11 -0.22", "N9 -2.180 0.308 -0.002 -2.11 +0.13", "N10 1.945 2.663 -0.006 -2.30 +1.16", "Si11 0.503 -1.353 -2.890 +3.08 +0.79", "Si12 0.504 -1.355 2.896 +3.08 +0.79", "Si13 2.937 -2.570 -1.470 +3.09 +0.60", "Si14 2.936 -2.571 1.483 +3.09 +0.60", "Si15 2.391 0.958 -0.006 +3.09 +0.72", "Si16 -0.705 1.414 3.006 +3.09 +0.23"]}, "references": {"Hf_Si(0)": "One Hf lies on a 4-fold site of Si, with 5 N at 1.98 to 2.85 Å.", "P_Si(+1)": "One P lies on a 4-fold site of Si, with 4 N at 1.65 to 1.66 Å."}, "primitive_cell_Å": ["0.0000 0.0000 -2.9061", "3.8027 -6.5865 0.0000", "-7.6055 0.0000 0.0000"], "supercell_matrix": [[0, 2, 1], [0, 1, -1], [-4, -1, 0]], "nearest_image_Å": 13.2}, "run_times": ["r²SCAN relaxation in VASP, with core levels and a triplet's single point, 3 runs (168 atoms): 580 to 785 s each on 16 vCPUs (AMD EPYC).", "r²SCAN relaxation of the perfect cell in VASP, with core levels and Bader charges (168 atoms): 447 s on 16 vCPUs (AMD EPYC).", "r²SCAN single point in VASP, and its Bader charges in critic2, 4 runs (168 atoms): 211 to 270 s each on 16 vCPUs (AMD EPYC).", "r²SCAN single points without a core hole and with each, in VASP, from a semilocal warm-up, 4 runs (168 atoms): 357 to 952 s each on 16 vCPUs (AMD EPYC, Intel Xeon).", "HSE06 single point without a core hole, in VASP, from a semilocal warm-up, 4 runs (168 atoms): 534 to 1,294 s each on 16 vCPUs (AMD EPYC, Intel Xeon).", "HSE06 single point with a core hole, in VASP, from a semilocal warm-up, 7 runs (168 atoms): 731 to 962 s each on 16 vCPUs (AMD EPYC, Intel Xeon).", "PBEsol single points without a core hole and with each, in VASP, from a semilocal warm-up, 4 runs (168 atoms): 196 to 883 s each on 16 vCPUs (AMD EPYC, Intel Xeon).", "PBEsol single point without a core hole, in VASP, from a semilocal warm-up (168 atoms): 168 s on 16 vCPUs (AMD EPYC)."]}